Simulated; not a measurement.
{"formula": "Sr5Ag2O8", "space_group": "I4/mmm", "property": "Raman spectrum", "method": {"name": "harmonic modes at Γ, from force constants, Born charges and Raman tensors by perturbation theory in r²SCAN, with Placzek's formula for a powder's areas at 532 nm and 300 K, off resonance", "program": "The DFT code, with our own scripts for the modes, their symmetries and their areas", "known_error": "In our tests on 40 insulators, half of 110 measured Raman lines were met within 1.4%, and nine in ten within 7%; the line of largest area was the one that is measured strongest in 8 of 10 crystals (whose spectra we took from memory), and no efficiency was set against a measured one."}, "notes": ["Strongest means of largest area. Widths aren't calculated, and a narrow line may stand taller.", "Only a few kinds of bond are examined in naming a mode's motion, so it may also stretch others.", "The remaining notes are on the crystal's structure and ground state.", "In our tests on oxides and fluorides of Cu or Ag that is beyond divalent, the gap in r²SCAN was typically 45 to 65% narrower than HSE06's, which may itself be too wide."], "caution": "Some of these results are doubtful; see the notes after them.", "values": {"lines_allowed_by_symmetry": 14, "strongest_line_cm-1": 556, "strongest_line_percent_of_area": 69, "strongest_line_efficiency_1e-9_per_cm_per_sr": 2000, "total_efficiency_1e-9_per_cm_per_sr": 2900, "lines": [{"frequency_cm-1": 105, "symmetry": "B1g", "area_percent_of_strongest": "<1", "kinetic_energy_and_motion": "Ag 59%, Sr 37%"}, {"frequency_cm-1": 107, "symmetry": "B2g", "area_percent_of_strongest": 2, "kinetic_energy_and_motion": "Sr 99%"}, {"frequency_cm-1": 141, "symmetry": "Eg", "area_percent_of_strongest": "<1", "kinetic_energy_and_motion": "Ag 58%, O 23%, Sr 19%; shifts AgO₄ groups"}, {"frequency_cm-1": 153, "symmetry": "A1g", "area_percent_of_strongest": "<1", "kinetic_energy_and_motion": "Sr 100%"}, {"frequency_cm-1": 164, "symmetry": "B1g", "area_percent_of_strongest": "<1", "kinetic_energy_and_motion": "Sr 62%, Ag 36%"}, {"frequency_cm-1": 180, "symmetry": "Eg", "area_percent_of_strongest": 9, "kinetic_energy_and_motion": "Sr 44%, O 38%, Ag 18%"}, {"frequency_cm-1": 231, "symmetry": "Eg", "area_percent_of_strongest": 8, "kinetic_energy_and_motion": "O 63%, Sr 36%; turns AgO₄ groups"}, {"frequency_cm-1": 328, "symmetry": "Eg", "area_percent_of_strongest": "<1", "kinetic_energy_and_motion": "O 96%; bends AgO₄ groups"}, {"frequency_cm-1": 354, "symmetry": "B1g", "area_percent_of_strongest": 2, "kinetic_energy_and_motion": "O 95%; bends AgO₄ groups"}, {"frequency_cm-1": 355, "symmetry": "A1g", "area_percent_of_strongest": 1, "kinetic_energy_and_motion": "O 100%; bends AgO₄ groups"}, {"frequency_cm-1": 453, "symmetry": "B2g", "area_percent_of_strongest": 11, "kinetic_energy_and_motion": "O 99%; bends AgO₄ groups"}, {"frequency_cm-1": 455, "symmetry": "B1g", "area_percent_of_strongest": 9, "kinetic_energy_and_motion": "O 100%; stretches Ag–O antisymmetrically"}, {"frequency_cm-1": 514, "symmetry": "Eg", "area_percent_of_strongest": "<1", "kinetic_energy_and_motion": "O 79%, Ag 21%; stretches Ag–O antisymmetrically"}, {"frequency_cm-1": 556, "symmetry": "A1g", "area_percent_of_strongest": 100, "kinetic_energy_and_motion": "O 100%; stretches Ag–O symmetrically"}], "optical_modes_by_where_symmetry_allows_them": {"Raman": "3A1g + 4B1g + 2B2g + 5Eg", "infrared": "4A2u + 6Eu", "neither Raman nor infrared": "A1u + 2A2g + 2B1u + 2B2u"}, "mean_electronic_permittivity": 4.54}, "structure": {"cell": {"a": 8.317, "c": 6.498}, "sites": [["Ag", "4d", 0, 0.5, 0.25], ["Sr", "2a", 0, 0, 0], ["Sr", "8h", 0.2772, 0.2772, 0], ["O", "16n", 0, 0.2573, 0.238]], "relaxed_in": "r²SCAN", "starting_structure": "a calculated one, made by putting other elements into a structure from the Materials Project or the Crystallography Open Database and relaxing it with the learned potential PET-OMat"}, "ground_state": {"method": "r²SCAN", "program": "dft", "energy_above_hull_meV_per_atom": 0, "magnetic_order": "none"}, "notes_on_the_results": {"notes": ["In the vibration at 556 cm⁻¹, with the largest move of an atom taken as 0.1 Å, the first-order changes of length include +0.10 Å for Ag–O (2.02 Å long) and −0.09 to 0.00 Å for Sr–O (2.53 to 2.78 Å long, and changing most at 2.64).", "With a least direct gap of only 1.19 eV in r²SCAN, the Raman strengths are rough, and in our test a gap of 1.2 eV gave ZnO the wrong strongest line. They grow fast as a gap narrows, so any error in the gap shows in them, and a laser of 2.33 eV that is near the real gap, or above it, gives other strengths, by resonance.", "A separate calculation of its harmonic spectrum, by frozen waves, found no imaginary mode at its own wavevectors."]}, "run_times": {"this_property": ["r²SCAN DFPT Γ-point phonons, permittivity and Born charges with their ground state (15 atoms, 96 k-points, further k-points of its own for the field's response): 81 s on 16 vCPUs (Intel Xeon).", "r²SCAN DFPT Raman tensors and χ⁽²⁾ with their ground state (15 atoms, 4×4×4 k-mesh, 5×5×5 k-mesh for the density and further k-points of its own for the field's response): 2.5 min on 16 vCPUs (Intel Xeon).", "Together these used 62 vCPU-minutes."]}}